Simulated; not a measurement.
{"formula": "Na2NiS2", "space_group": "Cmc2_1", "property": "effective masses", "method": {"name": "r²SCAN without spin–orbit coupling or phonons, as the bare bands' conductivity masses, averaged over each edge's carriers at 300 K", "program": "The DFT code and BoltzTraP2 26.3.1"}, "notes": ["A carrier's mass is the harmonic mean over directions.", "The distance to the next band is the least at one k-point, among the states within 0.1 eV of the edge.", "Coordinates of k are in the reciprocal axes of the conventional cell."], "caution": "Some of these results are doubtful; see the notes after them.", "values": {"electron_mass_mₑ": 0.89, "electron_masses_by_direction_mₑ": {"along a": 0.36, "along c": 2.1, "along b": 7.9}, "electron_density_of_states_mass_mₑ": 3.4, "effective_density_of_conduction_states_at_300_K_per_cm3": 1.5e+20, "conduction_bottom_at": "near k = (0.25, 0.04, 0.02)", "distance_to_the_next_conduction_band_eV": 0.11, "hole_mass_mₑ": 3.2, "hole_masses_by_direction_mₑ": {"along a": 1.7, "along b": 5.4, "along c": 5.6}, "hole_density_of_states_mass_mₑ": 4.6, "effective_density_of_valence_states_at_300_K_per_cm3": 2.5e+20, "valence_top_at": "zone-boundary point k = (0, 1, 0)", "distance_to_the_next_valence_band_eV": 0.0}, "structure": {"cell": {"a": 3.35, "b": 10.328, "c": 10.736}, "sites": [["Na", "4a", 0, 0.0706, 0], ["Na", "4a", 0, 0.3275, 0.208], ["Ni", "4a", 0, 0.3682, 0.871], ["S", "4a", 0, 0.05, 0.2603], ["S", "4a", 0, 0.2124, 0.4828]], "relaxed_in": "r²SCAN", "starting_structure": "a calculated one from the Open Quantum Materials Database"}, "ground_state": {"method": "r²SCAN", "program": "dft", "energy_above_hull_meV_per_atom": 0, "magnetic_order": "none"}, "notes_on_the_results": {"notes": ["The gap of these bands, 0.91 eV, is well under HSE06's with spin–orbit coupling, 2.39, but HSE06 can overstate the gaps of such compounds, so either may be the nearer.", "The remaining notes are on the crystal's structure and ground state.", "At its size, the gap in r²SCAN is typically 20 to 40% too narrow, by our tests, and can be under half the real one."], "on_the_method": {"known_error": "We have no test on bands as narrow as its holes', whose masses depend strongly on the functional, and whose real carriers often hop as small polarons."}}, "run_times": {"this_property": ["r²SCAN single point with band energies, 2 runs (10 atoms, 108 k-points): 12 s (bands at 1 k-point) and 21 s (bands at 66 k-points) on 4 vCPUs.", "r²SCAN single point with band energies, 5 runs (10 atoms, 108 k-points): from 7 s (bands at 260 k-points) to 21 s (bands at 320 k-points) on 16 vCPUs (AMD EPYC), summing to 66 s.", "BoltzTraP2, band interpolation and Boltzmann transport (10 atoms, 4 bands, 832 irreducible k-points): 27 s on 4 vCPUs (Intel Xeon).", "Together these used 22 vCPU-minutes."]}}